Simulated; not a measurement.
{"formula": "Cs2NaBiF6", "space_group": "Fm-3m", "property": "infrared spectrum", "method": {"name": "r²SCAN, from the harmonic vibrations at Γ and the Born charges", "program": "dft", "known_error": "In our tests of r²SCAN on 200 measured infrared and Raman lines of 41 crystals, half of the frequencies were within 1.6% and nine in ten within 7%, soft ones worst, but no intensity was compared with a measurement."}, "notes": ["By symmetry, the optical modes are A1g + Eg + 2T2g, seen in Raman spectra alone; 4T1u, seen in infrared spectra alone; and T1g + T2u, seen in neither.", "Only a few kinds of bond are examined in naming a mode's motion, so it may also stretch others.", "The lines are at their harmonic, transverse frequencies. Stability away from Γ wasn't calculated. Intensities are areas, averaged over directions and for a mole of the formula as it's written. A relative one has the largest as 100, and is null where symmetry forbids the line. Only the main shares of the kinetic energy are given.", "The values leave out spin–orbit coupling.", "The remaining notes are on the crystal's structure and ground state.", "Without spin–orbit coupling, the gap in r²SCAN of a compound of Pb, Bi or Po can be far wider than the real one, as it is in PbTe and Bi₂Te₃.", "With spin–orbit coupling a gap in r²SCAN is usually too narrow, so it needn't be nearer the real one than the gap without."], "values": {"infrared_active_lines": 4, "strongest_line_cm-1": 290, "its_intensity_km_per_mol": 1479, "total_intensity_km_per_mol": 2163, "highest_polar_longitudinal_frequency_cm-1": 389, "lines": [{"frequency_cm-1": 65, "symmetry": "T1g", "relative_intensity": null, "raman_active": false, "kinetic_energy": "F 100%", "motion": "turns BiF₆ groups"}, {"frequency_cm-1": 65, "symmetry": "T2g", "relative_intensity": null, "raman_active": true, "kinetic_energy": "Cs 100%"}, {"frequency_cm-1": 74, "symmetry": "T1u", "relative_intensity": 9, "raman_active": false, "kinetic_energy": "Cs 56%, Bi 29%"}, {"frequency_cm-1": 108, "symmetry": "T2u", "relative_intensity": null, "raman_active": false, "kinetic_energy": "F 100%", "motion": "bends BiF₆ groups"}, {"frequency_cm-1": 116, "symmetry": "T1u", "relative_intensity": 24, "raman_active": false, "kinetic_energy": "F 82%, Bi 18%", "motion": "bends BiF₆ groups"}, {"frequency_cm-1": 169, "symmetry": "T2g", "relative_intensity": null, "raman_active": true, "kinetic_energy": "F 100%", "motion": "bends BiF₆ groups"}, {"frequency_cm-1": 203, "symmetry": "T1u", "relative_intensity": 14, "raman_active": false, "kinetic_energy": "Na 94%"}, {"frequency_cm-1": 290, "symmetry": "T1u", "relative_intensity": 100, "raman_active": false, "kinetic_energy": "F 85%", "motion": "stretches Bi–F antisymmetrically"}, {"frequency_cm-1": 350, "symmetry": "Eg", "relative_intensity": null, "raman_active": true, "kinetic_energy": "F 100%", "motion": "stretches Bi–F antisymmetrically"}, {"frequency_cm-1": 452, "symmetry": "A1g", "relative_intensity": null, "raman_active": true, "kinetic_energy": "F 100%", "motion": "stretches Bi–F symmetrically"}]}, "structure": {"cell": {"a": 9.154}, "sites": [["Cs", "8c", 0.25, 0.25, 0.25], ["Na", "4a", 0, 0, 0], ["Bi", "4b", 0.5, 0.5, 0.5], ["F", "24e", 0.2524, 0, 0]], "relaxed_in": "r²SCAN", "starting_structure": "a measured one from the Crystallography Open Database"}, "ground_state": {"method": "r²SCAN", "program": "dft", "energy_above_hull_meV_per_atom": 0, "magnetic_order": "none"}, "notes_on_the_results": {"notes": ["The Born charges, as means over directions and each element's atoms, are 1.31 for Cs, 1.27 for Na, 3.67 for Bi and −1.26 for F. A line's dipole needn't follow from the mean Born charges, since their principal values run from −1.97 to −0.91 for F. A flat surface's strongest phonon polariton, at which the permittivity is −1, lies at 360 cm⁻¹."]}, "run_times": {"this_property": ["r²SCAN DFPT Γ-point phonons, permittivity and Born charges with their ground state (10 atoms, 4×4×4 k-mesh, further k-points of its own for the field's response): 42 s on 4 vCPUs (AMD EPYC)."]}}